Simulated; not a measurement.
{"formula": "SrSnO2", "space_group": "Pmmn", "property": "band gap under pressure", "method": {"name": "r²SCAN+rVV10, from cells of slightly less and more volume with the shape and atoms relaxed, at 0 K", "program": "dft", "known_error": "In our tests of r²SCAN on nine mostly stiff crystals without moments, the gap's dE/d ln V was on average 1.0 eV from the measured one and its dE/dP 7 meV per GPa, though a soft crystal's error per GPa can be many times that."}, "notes": ["Its molecules, chains or layers are only weakly bound to one another, so the modulus, and any slope per GPa, is rough.", "The slopes leave out spin–orbit coupling, which can change them.", "The remaining notes are on the crystal's structure and ground state.", "The gap in r²SCAN+rVV10 is typically 20 to 30% too narrow, by our tests."], "caution": "Some of these results are doubtful; see the notes after them.", "values": {"gap_slope_with_pressure_meV_per_GPa": -11.1, "gap_slope_with_log_volume_eV": 0.36, "least_direct_gap_slope_with_log_volume_eV": 0.25, "hydrostatic_bulk_modulus_GPa": 32.8}, "structure": {"origin_choice": 2, "cell": {"a": 3.695, "b": 6.104, "c": 7.275}, "sites": [["Sr", "2a", 0.25, 0.25, 0.1135], ["Sn", "2a", 0.25, 0.25, 0.6348], ["O", "4e", 0.25, 0.0142, 0.8195]], "relaxed_in": "r²SCAN+rVV10", "starting_structure": "a calculated one from the Alexandria database"}, "ground_state": {"method": "r²SCAN+rVV10", "program": "dft", "energy_above_hull_meV_per_atom": 187, "band_gap_eV": 1.33, "band_gap_with_spin_orbit_eV": 1.33, "magnetic_order": "none"}, "notes_on_the_results": {"notes": ["With 2% less and more volume (steps of 0.02 in ln V), and the shape and atoms relaxed, the pressure changes by +0.71 and −0.60 GPa, which is a bulk modulus of 32.8 GPa. Each 1% of volume changes a by 0.32%, b by 0.09% and c by 0.58%.", "The r²SCAN+rVV10 gap changes by −6 meV when squeezed and by +8 meV when stretched, so dE/d ln V is 0.36 eV and dE/dP is −11.1 meV per GPa.", "The least direct gap changes by −5 meV when squeezed and by +5 meV when stretched, so its dE/d ln V is 0.25 eV and its dE/dP is −7.6 meV per GPa.", "In this method a strain lowers the structure's energy, so it is mechanically unstable, and these results are for it with its symmetry kept.", "A slope of under 1 eV in the volume is within the method's error, so even its sign is unsure."]}, "run_times": {"this_property": ["r²SCAN+rVV10 relaxation in a fixed cell, 8 runs (8 atoms, 240 k-points): from 7 s (1 step) to 16 s (4 steps) on 16 vCPUs (AMD EPYC), summing to 80 s.", "r²SCAN+rVV10 single point with band energies, 3 runs (8 atoms, bands at 62 k-points): from 13 s (60 k-points) to 15 s (48 k-points) on 4 vCPUs (AMD EPYC), summing to 41 s.", "Together these used 24 vCPU-minutes."]}}